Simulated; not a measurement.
{"formula": "K3NaBe2H8", "space_group": "P-3m1", "property": "effective masses", "method": {"name": "r²SCAN without spin–orbit coupling or phonons, as the bare bands' conductivity masses, averaged over each edge's carriers at 300 K", "program": "The DFT code and BoltzTraP2 26.3.1", "known_error": "In our tests against HSE06 with spin–orbit coupling, r²SCAN's mean masses were 8% off for the electrons of 12 semiconductors and 13% off for the holes of nine, which were mostly too light."}, "notes": ["A carrier's mass is the harmonic mean over directions.", "The distance to the next band is the least at one k-point, among the states within 0.1 eV of the edge.", "The remaining notes are on the crystal's structure and ground state.", "The gap in r²SCAN is typically 20 to 30% too narrow, by our tests."], "values": {"electron_mass_mₑ": 0.59, "electron_masses_by_direction_mₑ": {"in the ab plane": 0.66, "along c": 0.49}, "electron_density_of_states_mass_mₑ": 0.93, "effective_density_of_conduction_states_at_300_K_per_cm3": 2.3e+19, "conduction_bottom_at": "K", "distance_to_the_next_conduction_band_eV": 0.75, "hole_mass_mₑ": 1.9, "hole_masses_by_direction_mₑ": {"in the ab plane": 3.4, "along c": 1.0}, "hole_density_of_states_mass_mₑ": 2.3, "effective_density_of_valence_states_at_300_K_per_cm3": 8.7e+19, "valence_top_at": "Γ", "distance_to_the_next_valence_band_eV": 0.57}, "structure": {"cell": {"a": 5.501, "c": 7.273}, "sites": [["K", "1a", 0, 0, 0], ["K", "2d", "1/3", "2/3", 0.3102], ["Na", "1b", 0, 0, 0.5], ["Be", "2d", "1/3", "2/3", 0.7544], ["H", "2d", "1/3", "2/3", 0.9504], ["H", "6i", 0.1902, 0.8098, 0.6822]], "relaxed_in": "r²SCAN", "starting_structure": "a calculated one, made by putting other elements into a structure from the Materials Project or the Crystallography Open Database and relaxing it with the learned potential PET-OMat"}, "ground_state": {"method": "r²SCAN", "program": "dft", "energy_above_hull_meV_per_atom": 11, "magnetic_order": "none"}, "run_times": {"this_property": ["r²SCAN single point with band energies (14 atoms, 4×4×4 k-mesh, bands at 38 k-points): 9 s on 4 vCPUs (Intel Xeon).", "r²SCAN single point with band energies, 4 runs (14 atoms, 4×4×4 k-mesh): from 6 s (bands at 162 k-points) to 11 s (bands at 320 k-points) on 16 vCPUs (Intel Xeon), summing to 32 s.", "BoltzTraP2, band interpolation and Boltzmann transport (14 atoms, 3 bands, 396 irreducible k-points): 4 s on 4 vCPUs (AMD EPYC).", "Together these used 9.4 vCPU-minutes."]}}